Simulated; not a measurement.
{"formula": "Cu14ZnSi", "space_group": "Amm2", "property": "electric field gradients and quadrupole couplings", "method": {"name": "r²SCAN", "program": "dft", "known_error": "In our tests on 74 crystals, 83 quadrupole couplings of various elements lay typically 10% from the measured ones, and within 25% four times in five, though small ones can be far off."}, "caution": "Some of these results are doubtful; see the notes after them.", "values": {"sites": null}, "structure": {"cell": {"a": 8.284, "b": 5.153, "c": 8.706}, "sites": [["Cu", "2a", 0, 0, 0.0001], ["Cu", "2a", 0, 0, 0.5007], ["Cu", "4c", 0.2446, 0, 0.1709], ["Cu", "4c", 0.2506, 0, 0.6715], ["Cu", "4d", 0, 0.2485, 0.7511], ["Cu", "4e", 0.5, 0.2485, 0.0933], ["Cu", "8f", 0.25, 0.2482, 0.921], ["Zn", "2b", 0.5, 0, 0.3429], ["Si", "2b", 0.5, 0, 0.8434]], "relaxed_in": "r²SCAN", "starting_structure": "a calculated one from the Alexandria database"}, "ground_state": {"method": "r²SCAN", "program": "dft", "energy_above_hull_meV_per_atom": 29, "magnetic_order": "none"}, "notes_on_the_results": {"notes": ["The gradients are for atoms at rest. Vzz is the tensor's principal value of largest size, in 10²¹ V/m², and η its asymmetry. C_Q is the size of eQVzz/h, for ⁶³Cu, which has spin 3/2 and Q = −220 mb (Stone, IAEA, INDC(NDS)-0833, 2021). A site's number counts its element's sites in the structure's order. None is given as a value, since a gradient at Cu didn't settle.", "The gradient at Cu1 didn't settle, since its Vzz of about +0.15 changes by 0.25 on a coarser mesh of k-points.", "The gradient at Cu2 didn't settle, since its Vzz of about −0.15 changes by 0.22 on a coarser mesh of k-points.", "The gradient at Cu3 didn't settle, since its Vzz of about −0.41 changes by 0.11 on a coarser mesh of k-points.", "At Cu4, Vzz = +0.94 along its bonds to Cu and Si and η = 0.48, so ⁶³Cu has C_Q = 5.00 MHz and its NQR line at 2.60 MHz. A coarser mesh of k-points changes it by 9%.", "The gradient at Cu5 didn't settle, since its Vzz of about −0.10 changes by 0.14 on a coarser mesh of k-points.", "At Cu6, Vzz = +2.41 at 17° to its shortest bond (to Si) and η = 0.49, so ⁶³Cu has C_Q = 12.8 MHz and its NQR line at 6.66 MHz.", "At Cu7, Vzz = +1.27 at 25° to its shortest bond (to Si) and η = 0.72, so ⁶³Cu has C_Q = 6.74 MHz and its NQR line at 3.65 MHz. A coarser mesh of k-points changes it by 6%.", "By Löwdin's projections, Cu4's d orbitals hold 9.79 electrons, and dxy + dx²−y² − (dxz + dyz)/2 − dz² is +0.03, with z along the axis of Vzz; Cu6's d orbitals hold 9.77 electrons, and dxy + dx²−y² − (dxz + dyz)/2 − dz² is +0.05, with z along the axis of Vzz; Cu7's d orbitals hold 9.79 electrons, and dxy + dx²−y² − (dxz + dyz)/2 − dz² is +0.02, with z along the axis of Vzz. These counts move charge from anions to cations, so they compare only between sites with like neighbours, and to about 0.03 electron. A positive imbalance makes Vzz more positive, but uneven p orbitals, which aren't counted, often outweigh it.", "Vzz at other sites: Zn +1.34, Si +0.48.", "At another element's site that isn't called unsure, a coarser mesh of k-points may change the gradient by up to a quarter, or by 0.04 × 10²¹ V/m² where it is small."]}, "run_times": {"this_property": ["r²SCAN single point with electric field gradients, 2 runs (16 atoms): 52 s (500 k-points) and 69 s (1,080 k-points) on 16 vCPUs (Intel Xeon).", "r²SCAN single point (16 atoms, 1,200 k-points): 98 s on 16 vCPUs (Intel Xeon).", "Together these used 58 vCPU-minutes."]}}